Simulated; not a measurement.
{"formula": "Ca2PaP3", "space_group": "C2/m", "property": "effective masses", "method": {"name": "r²SCAN without spin–orbit coupling or phonons, as the bare bands' conductivity masses, averaged over each edge's carriers at 300 K", "program": "The DFT code and BoltzTraP2 26.3.1", "known_error": "We have no test on f bands, whose masses depend strongly on the functional."}, "notes": ["A carrier's mass is the harmonic mean over directions.", "The distance to the next band is the least at one k-point, among the states within 0.1 eV of the edge.", "In reality an actinide's 5f bands are much changed by spin–orbit coupling and by correlation, which are left out, so the figures for any edge that is made of them are only a rough guide.", "Coordinates of k are in the reciprocal axes of the conventional cell.", "The remaining notes are on the crystal's structure and ground state.", "Few compounds of Pa have been made, so a missing competing phase is likelier than usual.", "The gap in r²SCAN is typically 20 to 30% too narrow, by our tests."], "values": {"electron_mass_mₑ": 0.75, "electron_masses_by_direction_mₑ": {"along [101]": 0.5, "along b": 0.73, "at 2° from [10−1]": 1.6}, "electron_density_of_states_mass_mₑ": 0.91, "effective_density_of_conduction_states_at_300_K_per_cm3": 2.2e+19, "conduction_bottom_at": "zone-boundary point k = (0, 1, 0)", "distance_to_the_next_conduction_band_eV": 0.2, "hole_mass_mₑ": 2.2, "hole_masses_by_direction_mₑ": {"at 2° from the normal to the bc plane": 2.1, "along b": 2.2, "at 2° from c": 2.3}, "hole_density_of_states_mass_mₑ": 4.4, "effective_density_of_valence_states_at_300_K_per_cm3": 2.3e+20, "valence_top_at": "Γ", "distance_to_the_next_valence_band_eV": 0.0}, "structure": {"cell": {"a": 7.106, "b": 12.304, "c": 7.058, "beta": 109.64}, "sites": [["Ca", "2a", 0, 0, 0], ["Ca", "2d", 0, 0.5, 0.5], ["Ca", "4g", 0, 0.3373, 0], ["Pa", "4h", 0, 0.1675, 0.5], ["P", "4i", 0.2265, 0, 0.7319], ["P", "8j", 0.2473, 0.1757, 0.27]], "relaxed_in": "r²SCAN", "starting_structure": "a calculated one from the Alexandria database"}, "ground_state": {"method": "r²SCAN", "program": "dft", "energy_above_hull_meV_per_atom": 0, "magnetic_order": "none"}, "run_times": {"this_property": ["r²SCAN single point with band energies, 6 runs (12 atoms, 36 k-points): from 7 s (bands at 64 k-points) to 14 s (bands at 130 k-points) on 16 vCPUs, summing to 68 s.", "BoltzTraP2, band interpolation and Boltzmann transport (12 atoms, 10 bands, 708 irreducible k-points): 37 s on 4 vCPUs (AMD EPYC).", "Together these used 21 vCPU-minutes."]}}